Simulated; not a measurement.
{"formula": "C16H17N3O4", "space_group": "P-1", "property": "point defect", "of": {"defect": "H vacancy", "site": ["H", "2i", 0.1904, 0.4396, 0.7034]}, "method": {"name": "r²SCAN+rVV10 supercell at one k-point, searched from several starting structures in PBEsol, corrected for its size, and set against HSE06's band edges", "program": "VASP 6.6.1, with our DFT code for the band edges and the permittivity, and pydefect 0.10.1 for the correction"}, "caution": "Some of these results are doubtful; see the notes after them.", "values": {"host_band_gap_eV": 2.6, "stable_charges": [1, 0, -1], "transition_levels": [{"charges": "+1/0", "above_valence_band_eV": 0.69, "below_conduction_band_eV": 1.91}, {"charges": "0/-1", "above_valence_band_eV": null, "below_conduction_band_eV": null}], "formation_energy_with_fermi_level_at_valence_band_top_eV": {"+1": 1.19, "0": 1.88, "-1": null}, "formation_energy_with_fermi_level_in_mid_gap_eV": null, "growth_for_these_energies": {"chemical_potentials_from_elements_at_0_K_eV": {"H": -0.32}, "in_equilibrium_with": ["the phases into which the crystal would decompose, in its place", "elemental C", "solid H₂O from the Materials Project", "solid NH₃·H₂O", "solid CH₄ from the Materials Project"]}, "unpaired_electrons": {"+1": 0, "0": 1, "-1": null}}, "structure": {"cell": {"a": 6.433, "b": 10.534, "c": 11.297, "alpha": 75.4, "beta": 85.52, "gamma": 75.97}, "sites": [["C", "2i", 0.0132, 0.2473, 0.4899], ["C", "2i", 0.0337, 0.4007, 0.1616], ["C", "2i", 0.0885, 0.3145, 0.5696], ["C", "2i", 0.0944, 0.0823, 0.3674], ["C", "2i", 0.0974, 0.746, 0.9798], ["C", "2i", 0.1161, 0.2192, 0.0563], ["C", "2i", 0.1223, 0.8887, 0.6577], ["C", "2i", 0.1196, 0.4701, 0.2389], ["C", "2i", 0.1609, 0.1511, 0.4412], ["C", "2i", 0.1796, 0.5669, 0.874], ["C", "2i", 0.1792, 0.2948, 0.1254], ["C", "2i", 0.2042, 0.7223, 0.5407], ["C", "2i", 0.2434, 0.6402, 0.9453], ["C", "2i", 0.2708, 0.0999, 0.0268], ["C", "2i", 0.2718, 0.7893, 0.6151], ["C", "2i", 0.4533, 0.7391, 0.2387], ["H", "2i", 0.1481, 0.8037, 0.0347], ["H", "2i", 0.1904, 0.4396, 0.7034], ["H", "2i", 0.2068, 0.0062, 0.3312], ["H", "2i", 0.2611, 0.3009, 0.5771], ["H", "2i", 0.2489, 0.0908, 0.9347], ["H", "2i", 0.246, 0.0073, 0.0907], ["H", "2i", 0.2968, 0.4858, 0.8474], ["H", "2i", 0.329, 0.1282, 0.4634], ["H", "2i", 0.3172, 0.6453, 0.5057], ["H", "2i", 0.3432, 0.2694, 0.1556], ["H", "2i", 0.2863, 0.7812, 0.2609], ["H", "2i", 0.4087, 0.6144, 0.9734], ["H", "2i", 0.4356, 0.1047, 0.0366], ["H", "2i", 0.4368, 0.7637, 0.643], ["H", "2i", 0.4653, 0.7331, 0.1428], ["H", "2i", 0.4484, 0.1933, 0.7508], ["H", "2i", 0.4363, 0.5525, 0.3098], ["O", "2i", 0.0635, 0.0492, 0.7701], ["O", "2i", 0.3143, 0.4524, 0.2514], ["O", "2i", 0.3919, 0.9519, 0.7352], ["O", "2i", 0.469, 0.3896, 0.6815], ["N", "2i", 0.0266, 0.4481, 0.7019], ["N", "2i", 0.0491, 0.6122, 0.3716], ["N", "2i", 0.197, 0.9674, 0.7265]], "relaxed_in": "r²SCAN+rVV10", "starting_structure": "a measured one from the Crystallography Open Database"}, "ground_state": {"method": "r²SCAN+rVV10", "program": "our DFT code", "energy_above_hull_meV_per_atom": 289, "magnetic_order": "none"}, "notes_on_the_results": {"notes": ["Charges from +3 to −1 were calculated, in a supercell of 160 atoms whose images lie 10.9 Å apart. There, at one mean-value k-point, away from Γ, VASP relaxed about 21 defect structures with PBEsol, and then, with r²SCAN+rVV10, the best at each charge that the defect held. A relaxation stops, often at its first step in the second functional, once it is predicted to gain under 4 meV more in the first or 8 meV in the second, and that gain is counted. One that runs out of steps may have up to 50 meV left. The size correction (after Kumagai and Oba) uses a static permittivity of 2.8 to 5.5 by axis. Of the two sites on which it settled, it is on the one that is lowest at a charge of +1, by 1.14 eV in PBEsol. Its other charges were started only there, and on another site its levels may differ. Of the 17 sites that H has, only three were calculated.", "Aligned by the mean electrostatic potential, HSE06's valence-band top lies 0.31 eV below r²SCAN+rVV10's, and its conduction-band bottom 0.38 eV above r²SCAN+rVV10's, whose gap is 1.91 eV with the supercell's settings. Unless it is said below, a deep level stays put while those edges move, so its depth changes by that edge's shift.", "At a charge of +1, one H atom nearby moves 1.2 Å away from the site, and then has 1 O at 1.00 Å, while 3 other H atoms move 0.7 to 1.0 Å, and 4 atoms have between them formed 1 H–O bond of 1.00 Å and 1 N–O bond of 1.40 Å. At a charge of 0, with one unpaired electron and 76% of the atoms' spin on two N, its nearest N (at first 1.04 Å away) moves about 0.1 Å outwards. At a charge of −1, its nearest N (at first 1.04 Å away) moves about 0.1 Å outwards.", "By these energies the crystal can't form from H₂, N₂ and O₂ at 1000 K and 1 bar (−0.71 eV for H, −1.03 eV for N and −1.10 eV for O), so, of the growths that its competing phases allow, the one that needs the least of those gases is taken, whether or not it is the best. These energies put the crystal 289 meV per atom above its competing phases of other formulas, so it is taken as level with them, which narrows the chemical potentials' range or fixes them.", "It didn't settle on every site, so a lower one may have been missed.", "Where this defect's charge is +1, an atom has left its site, or a carrier lies some way off, so the defect has no clear centre. The size correction's point charge is then put at whichever of several places, among the defect's parts, makes the correction largest. One point charge describes so extended a defect only roughly, so that energy and its levels are less sure.", "No growth is in equilibrium with so unstable a crystal. Its own atoms' chemical potentials are on average 0.29 eV higher than those that are used, and one element's may be many times that, which would shift the formation energies, but not the levels.", "Only the nearest neighbours are listed, so longer bonds may be left out. HSE06 often makes so wide a gap too narrow, by a few tenths of an eV or, in the widest, by over 2 eV, so levels may lie further from one edge or both than is given, and one just inside the true gap may be missed. The edges' error also passes into the formation energies of charged states, and of those with a shallow or localised carrier.", "At positive charges the search also started with the atom that has lost its H bonded to a neighbouring one. The sites were compared without such starts, which only the reported one had. Where that left a charge with several likely forms, r²SCAN+rVV10 relaxed each, and chose among them. A lower form that none of the starts leads to isn't ruled out.", "Separate calculations, on this crystal or similar ones, suggest that, at a charge of −1, the vacancy may have a lower structure than this search found, in which an atom of another element has left its own site for the empty one. So the values that this is estimated to change most aren't given, and others may be off by some tenths of an eV. The other values and notes are for the structures that were found, which may persist behind a barrier that wasn't calculated.", "The remaining notes are on the crystal's structure and ground state.", "Its volume ends 9% smaller than in the measured structure from which it began. The calculation leaves out thermal and zero-point expansion.", "In our tests on crystals of molecules, so narrow a gap in r²SCAN+rVV10 was typically 25 to 40% narrower than HSE06's, which may itself be too narrow."], "on_the_method": {"known_error": "This sort of defect wasn't checked systematically, but donors' levels deeper than 0.1 eV were 0.4 eV from measured ones on average, and anion vacancies' 0.6 eV; formation energies were 0.5 eV off for Schottky and Frenkel pairs, nearly all in halides, and a like calculation of neutral oxygen vacancies was 0.8 eV off."}}, "run_times": {"this_property": ["Our DFT code, r²SCAN single point, 2 runs (80 atoms): 12 s (16 k-points) and 54 s (72 k-points) on 16 vCPUs (Intel Xeon).", "Our DFT code, r²SCAN single point with band energies, 4 runs (80 atoms): from 9 s (16 k-points, bands at 15 k-points) to 22 s (16 k-points, bands at 89 k-points) on 16 vCPUs (AMD EPYC), summing to 61 s.", "Our DFT code, HSE06 single point with band energies (80 atoms, 12 k-points, bands at 2 k-points): 3.6 min on 32 vCPUs (Intel Xeon).", "Our DFT code, r²SCAN DFPT Γ-point phonons, permittivity and Born charges with their ground state (80 atoms, 24 k-points, further k-points of its own for the field's response): 4.1 min on 16 vCPUs (AMD EPYC).", "pydefect, finite-size charge corrections, 20 runs: 2 to 5 s each on 4 vCPUs, summing to 52 s.", "Its runs, timed or not, include those on the perfect crystal, and any on an element, but not those behind its hull of competing phases."]}}